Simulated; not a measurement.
{"formula": "Ba11Cd6Sb12", "space_group": "C2/m", "property": "refractive index and optical absorption", "method": {"name": "r²SCAN+rVV10 by independent particles, moved to HSE06's gap, without excitons, local fields, phonons or spin–orbit coupling", "program": "dft", "known_error": "In our tests on 54 crystals with direct gaps over 1.2 eV, it missed the refractive index measured below the gap by 3% on average, while Abbe numbers were about a quarter too high, and absorption near the edge was often only half the measured."}, "notes": ["Local fields, which are strong in a molecule or a molecular ion, would lower the index most along its bonds, and can halve the birefringence. If p, d or f levels of Sb form a band edge, spin–orbit coupling mixes them, which can brighten a weak or forbidden transition, though not one that parity forbids, and can shrink the spread between polarisations.", "The remaining notes are on the crystal's structure and ground state.", "With spin–orbit coupling a gap in r²SCAN+rVV10 is usually too narrow, so it needn't be nearer the real one than the gap without."], "caution": "Some of these results are doubtful; see the notes after them.", "structure": {"cell": {"a": 34.201, "b": 4.913, "c": 13.239, "beta": 109.7}, "sites": [["Ba", "2a", 0, 0, 0], ["Ba", "4i", 0.0177, 0, 0.6792], ["Ba", "4i", 0.1134, 0, 0.5095], ["Ba", "4i", 0.126, 0, 0.0204], ["Ba", "4i", 0.1989, 0, 0.3466], ["Ba", "4i", 0.2806, 0, 0.134], ["Cd", "4i", 0.2182, 0, 0.6717], ["Cd", "4i", 0.4007, 0, 0.2541], ["Cd", "4i", 0.4542, 0, 0.7612], ["Sb", "4i", 0.0862, 0, 0.2361], ["Sb", "4i", 0.1468, 0, 0.7829], ["Sb", "4i", 0.2934, 0, 0.8562], ["Sb", "4i", 0.3072, 0, 0.455], ["Sb", "4i", 0.4535, 0, 0.1201], ["Sb", "4i", 0.4579, 0, 0.493]], "relaxed_in": "r²SCAN+rVV10", "starting_structure": "a calculated one from the Materials Project"}, "values": {"refractive_index_at_long_wavelengths": 3.38, "electronic_permittivity": 11.4, "refractive_index_at_589_nm": 4.14, "refractive_index_at_589_nm_by_polarisation": {"perpendicular to the bc plane": 4.05, "along b": 4.22, "along c": 4.15}, "birefringence_at_long_wavelengths": 0.213, "birefringence_at_589_nm": 0.169, "abbe_number": null, "onset_of_direct_absorption_at_1_per_μm_eV": 1.01, "onset_above_band_gap_eV": 0.33, "onset_of_direct_absorption_at_10_per_μm_eV": 1.78, "direct_absorption_at_589_nm_per_μm": 21, "efficiency_of_an_ideal_solar_cell_0.5_μm_thick_by_direct_absorption_percent": 18.2}, "ground_state": {"method": "r²SCAN+rVV10", "program": "dft", "energy_above_hull_meV_per_atom": 0, "magnetic_order": "none"}, "notes_on_the_results": {"notes": ["Every transition is moved up by 0.23 eV, which makes the least direct gap 0.68 eV, as in HSE06. That is also its band gap.", "The transition across r²SCAN+rVV10's least direct gap, at Γ, is forbidden or nearly so: its Kane energy 2|p|²/m is under 0.01 eV. The first transition at that point whose mean Kane energy is 1 eV or more lies 0.97 eV higher.", "Direct absorption that is under 1 per μm, but can still matter in a thick piece, begins at the least direct gap of 0.68 eV.", "Some polarisation reaches 1 per μm at 0.85 eV, and at 1.15 eV all of them do, a spread of 0.31 eV. The first polarisation lies at 9° from c and the last along b, 90° apart.", "Up to 8 eV, the mean ε₂, smoothed by 0.1 eV, has a peak of 15 at 2.9 eV.", "Light of 589 nm lies above the direct gap, so the index there is the real part of a complex one, which we haven't tested and which can change fast with the wavelength. The mean index doesn't rise from 656 nm to 486, where it is 4.10 and 3.93, so it has no Abbe number.", "Sunlight (AM1.5G) offers 61.0 mA/cm² above the band gap of 0.68 eV, of which a film 500 nm thick on a mirror, with no reflection at its front, absorbs 49.2. With only the radiative loss of a perfect absorber with that gap, a film's efficiency would be 18.2%.", "Spin–orbit coupling, which is left out, narrows the least direct gap by 0.16 eV, and may move the onsets by as much.", "The onsets share the error of HSE06's gap. In our tests on 27 semiconductors to which it gave under 1 eV, HSE06 missed the measured gap by 0.2 eV on average.", "The remaining notes are on the crystal's structure and ground state.", "The ground state's band edges weren't searched for again with spin–orbit coupling, so its gap with that may be too wide.", "In r²SCAN+rVV10, a gap as narrow as this crystal's is often half the real one, or less."]}, "run_times": {"this_property": ["HSE06 single point with band energies (29 atoms, 10 k-points, bands at 6 k-points): 60 s on 32 vCPUs (AMD EPYC).", "r²SCAN+rVV10 single point with independent-particle optics (29 atoms, 40 k-points, 20-point k-mesh for the optics, 437 bands, k·p interpolation between the k-points): 2.0 min on 16 vCPUs (AMD EPYC).", "r²SCAN+rVV10 single point with independent-particle optics (29 atoms, 40 k-points, 1 k-point for the optics, 94 empty bands): 89 s on 16 vCPUs (AMD EPYC).", "Together these used 87 vCPU-minutes."]}}